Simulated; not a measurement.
{"material": "amorphous Si₆₀Al₄₀ oxynitride with 16% N", "family": "silicate glasses and oxynitrides", "design": {"base": "Al", "second": "Si", "second_percent": 60, "third": null, "third_percent": 0, "fourth": null, "fourth_percent": 0, "nitrogen": 16}, "nominal_atomic_percent": {"Al": 15.0, "N": 10.0, "O": 52.5, "Si": 22.5}, "method": "One cell of this glass, which learned potentials quenched from the melt and DFT then relaxed. One cell's values scatter about the glass's. Springs kept the hot anions from pairing. So fast a quench leaves more disorder than a real glass has, and the composition may really crystallise or unmix. VASP then calculated the cells in r²SCAN+rVV10 at one k-point, without spin. A cell counts as relaxed if no force is over 0.15 eV/Å. A learned potential proposes how the ions follow a strain or a field, and directions in which it slides are pinned. That can leave one cell's modulus a fifth too high. The moduli are Voigt's averages, an upper bound. Neighbours are counted within 1.32 times the cation's usual distance to its three nearest anions, and their means are over the cations. The mean bond length averages each kind of bond's median. The formation energy is from the elements' crystals and molecules, whose runs had their own cutoff and k-meshes, with no correction. The electrons' responses are plain r²SCAN's. The spectrum is of independent electrons on a finer mesh, with the empty bands raised by HSE06's shift. Tauc's line is fitted where α is 30,000 to 200,000 per cm, and no gap is given where it ends well below the cells' lowest transitions. The index is at 633 nm, from ε∞ in a finite field, with that spectrum's dispersion.", "check_against_measurements": {"summary": "Against measurements on dense films and bulk glasses of oxides and oxynitrides, this method's mean error, and its root-mean-square error in a change, were: density 1% low and 5% (45 cases); Young's modulus 18% low and 21% (29 cases); index 1% high and 3% (34 cases); dielectric constant κ 3% low and 37% (76 cases); Tauc gap 13% low and 23% (31 cases, and 1 with no value). Over amorphous materials of all sorts, they were 1% high and 2% for 50 bond lengths, and 1% high and 13% for 53 coordination numbers. No formation energy or thermal conductivity was compared.", "properties": {"density": {"bar": "met", "least_change_taken_as_resolved": "12%"}, "Young's modulus": {"bar": "missed, with an error in a change of 21% (23% among films), against a bar of 11% and 64% for predicting no change", "least_change_taken_as_resolved": "26%"}, "refractive index": {"bar": "missed, with an error in a change of 4.1% among films, against a bar of 3.5% and 19% for predicting no change", "least_change_taken_as_resolved": "7%"}, "dielectric constant κ": {"bar": "missed, with an error in a change of 37% (45% among films), against a bar of 15% and 90% for predicting no change", "least_change_taken_as_resolved": "57%"}, "Tauc gap": {"bar": "missed, with an error in a change of 23%, against a bar of 9% and 39% for predicting no change", "least_change_taken_as_resolved": "26%"}, "mean bond length": {"bar": "missed, with an error in a change of 2.7% among films, against a bar of 2% and 22% for predicting no change", "least_change_taken_as_resolved": "4%"}, "mean coordination number": {"bar": "missed, with an error in a change of 13% (15% among films), against a bar of 10% and 69% for predicting no change", "least_change_taken_as_resolved": "17%"}}}, "atoms_in_the_cell": {"Al": 14, "N": 10, "O": 50, "Si": 22}, "density_g_per_cm3": 2.622, "youngs_modulus_gpa": 121.045, "mean_coordination": 4.083, "mean_bond_length_angstrom": 1.709, "formation_energy_ev_per_atom": -2.676, "static_dielectric_constant": 5.574, "refractive_index": 1.614, "tauc_gap_ev": 6.194, "bulk_modulus_gpa": 87.261, "shear_modulus_gpa": 47.7, "electronic_dielectric_constant": 2.567, "hse06_gap_between_levels_at_gamma_ev": 5.068, "failures": [], "structure_from_the_learned_potential": {"cubic_cell_side_angstrom": 10.714, "positions_angstrom": {"Al": [[4.365, 5.826, 7.051], [8.215, 5.767, 0.462], [3.086, 9.214, 2.546], [6.756, 7.711, 6.785], [6.072, 6.043, 1.92], [4.343, 9.557, 0.027], [1.195, 2.3, 5.575], [2.234, 3.852, 8.219], [10.662, 9.701, 8.735], [5.092, 3.883, 9.294], [8.47, 6.654, 3.859], [9.277, 10.279, 0.593], [7.686, 3.95, 2.25], [4.559, 9.065, 5.887]], "N": [[1.485, 5.099, 1.9], [8.987, 10.15, 5.005], [7.875, 5.826, 2.301], [4.965, 2.84, 0.058], [3.684, 2.758, 2.524], [6.912, 7.543, 8.604], [2.628, 5.186, 7.006], [7.851, 3.034, 3.806], [8.039, 7.125, 5.668], [7.163, 9.384, 3.513]], "O": [[9.498, 2.859, 8.937], [4.655, 8.037, 10.027], [5.246, 3.2, 4.662], [6.48, 0.907, 4.903], [9.046, 6.802, 10.133], [2.575, 0.149, 2.734], [4.916, 7.445, 6.538], [10.66, 6.172, 6.764], [0.454, 9.667, 6.898], [4.4, 0.278, 9.786], [1.999, 4.515, 9.821], [2.56, 7.529, 2.846], [6.406, 6.177, 0.152], [3.276, 9.834, 6.779], [0.286, 0.66, 9.061], [7.271, 2.836, 6.365], [9.845, 3.924, 2.697], [1.057, 2.661, 7.458], [2.691, 2.903, 5.078], [8.042, 9.213, 10.652], [0.852, 0.656, 5.141], [5.495, 7.297, 2.856], [1.11, 2.319, 2.49], [9.554, 10.278, 2.278], [5.86, 4.283, 2.108], [0.083, 9.258, 10.577], [1.776, 6.946, 10.667], [9.663, 1.09, 6.94], [4.431, 9.234, 4.125], [4.755, 5.665, 8.892], [8.457, 4.961, 7.324], [3.844, 5.182, 0.878], [6.354, 9.433, 6.172], [1.675, 8.827, 8.786], [8.958, 1.269, 0.277], [2.588, 1.581, 0.401], [9.23, 8.836, 8.359], [2.649, 9.271, 0.628], [3.575, 5.11, 3.765], [1.292, 5.883, 4.569], [3.653, 2.77, 8.687], [8.219, 3.888, 0.474], [6.684, 3.696, 8.749], [4.848, 9.53, 1.742], [5.835, 4.998, 6.628], [9.549, 7.904, 3.356], [10.437, 3.075, 5.189], [2.048, 7.658, 6.305], [9.25, 5.236, 4.747], [10.707, 3.361, 0.392]], "Si": [[1.474, 6.122, 6.176], [9.302, 2.754, 10.551], [4.506, 3.695, 1.389], [8.941, 9.373, 3.416], [2.248, 5.988, 3.257], [10.461, 1.846, 8.136], [9.361, 3.663, 4.238], [7.052, 4.151, 7.271], [1.966, 9.014, 7.129], [1.538, 8.508, 10.462], [3.853, 1.754, 10.088], [5.644, 8.873, 3.027], [9.116, 5.977, 6.273], [2.252, 5.445, 0.376], [3.774, 3.492, 4.083], [5.675, 6.915, 9.556], [7.262, 10.227, 5.024], [6.677, 2.512, 4.904], [8.307, 8.113, 9.467], [0.509, 3.691, 1.879], [10.301, 0.033, 5.876], [2.501, 1.585, 2.057]]}}, "structure_relaxed_by_dft": {"cubic_cell_side_angstrom": 10.703, "positions_angstrom": {"Al": [[4.363, 5.821, 7.041], [8.206, 5.769, 0.465], [3.081, 9.199, 2.537], [6.744, 7.706, 6.776], [6.058, 6.028, 1.921], [4.333, 9.542, 0.022], [1.205, 2.297, 5.575], [2.235, 3.855, 8.205], [10.652, 9.698, 8.729], [5.087, 3.87, 9.285], [8.464, 6.648, 3.853], [9.263, 10.269, 0.592], [7.69, 3.948, 2.252], [4.553, 9.064, 5.883]], "N": [[1.485, 5.091, 1.894], [8.978, 10.14, 5.0], [7.865, 5.825, 2.298], [4.957, 2.823, 0.057], [3.684, 2.745, 2.528], [6.9, 7.531, 8.596], [2.631, 5.188, 6.994], [7.856, 3.009, 3.797], [8.03, 7.119, 5.661], [7.156, 9.388, 3.506]], "O": [[9.489, 2.869, 8.923], [4.631, 8.017, 10.016], [5.253, 3.212, 4.659], [6.465, 0.909, 4.904], [9.043, 6.793, 10.117], [2.56, 0.14, 2.732], [4.906, 7.442, 6.534], [10.654, 6.16, 6.759], [0.452, 9.664, 6.897], [4.375, 0.27, 9.765], [1.997, 4.502, 9.809], [2.552, 7.521, 2.837], [6.402, 6.177, 0.155], [3.276, 9.836, 6.781], [0.3, 0.667, 9.054], [7.283, 2.843, 6.357], [9.831, 3.935, 2.694], [1.06, 2.664, 7.451], [2.701, 2.898, 5.082], [8.026, 9.193, 10.656], [0.855, 0.658, 5.14], [5.484, 7.292, 2.844], [1.104, 2.321, 2.507], [9.553, 10.282, 2.275], [5.864, 4.266, 2.103], [0.075, 9.252, 10.571], [1.767, 6.935, 10.652], [9.649, 1.093, 6.939], [4.425, 9.226, 4.122], [4.749, 5.649, 8.885], [8.459, 4.961, 7.333], [3.853, 5.177, 0.875], [6.345, 9.422, 6.166], [1.672, 8.818, 8.778], [8.936, 1.265, 0.262], [2.571, 1.59, 0.403], [9.218, 8.838, 8.352], [2.643, 9.26, 0.63], [3.577, 5.109, 3.756], [1.285, 5.874, 4.559], [3.648, 2.768, 8.67], [8.215, 3.893, 0.474], [6.685, 3.687, 8.755], [4.839, 9.524, 1.735], [5.841, 5.001, 6.63], [9.549, 7.897, 3.352], [10.442, 3.08, 5.191], [2.038, 7.663, 6.278], [9.229, 5.223, 4.749], [10.698, 3.341, 0.392]], "Si": [[1.476, 6.117, 6.167], [9.287, 2.754, 10.536], [4.507, 3.679, 1.387], [8.938, 9.37, 3.41], [2.242, 5.979, 3.246], [10.455, 1.854, 8.129], [9.359, 3.654, 4.239], [7.056, 4.148, 7.277], [1.963, 9.01, 7.12], [1.529, 8.497, 10.453], [3.838, 1.751, 10.074], [5.638, 8.869, 3.021], [9.107, 5.976, 6.272], [2.256, 5.435, 0.372], [3.777, 3.49, 4.08], [5.665, 6.903, 9.548], [7.254, 10.221, 5.023], [6.678, 2.512, 4.901], [8.293, 8.104, 9.455], [0.506, 3.687, 1.878], [10.289, 0.035, 5.872], [2.491, 1.582, 2.062]]}}, "run_times": ["melt and quench on the learned potential PET-MAD-S 1.6 (with VASP's single points, to correct its pressure), 6 runs (96 to 104 atoms): 4,026 to 6,298 s each on 4 vCPUs (AMD EPYC, Intel Xeon).", "r²SCAN+rVV10 relaxation in VASP, 6 runs (96 to 104 atoms): 222 to 631 s each on 16 vCPUs (AMD EPYC, Intel Xeon).", "r²SCAN response to a field in VASP, 4 runs (96 to 104 atoms): 626 to 1,413 s each on 16 vCPUs (AMD EPYC, Intel Xeon).", "r²SCAN+rVV10 force constants in VASP, 4 runs (96 to 104 atoms): 410 to 995 s each on 16 vCPUs (AMD EPYC).", "r²SCAN+rVV10 elastic constants in VASP, 6 runs (96 to 104 atoms): 645 to 1,314 s each on 16 vCPUs (AMD EPYC).", "HSE06 levels in VASP, 4 runs (96 to 104 atoms): 70 to 163 s each on 16 vCPUs (AMD EPYC, Intel Xeon).", "r²SCAN optical spectrum in VASP, 4 runs (96 to 104 atoms): 363 to 518 s each on 16 vCPUs (AMD EPYC)."]}